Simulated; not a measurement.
{"material": "amorphous SiO₂/largely crystalline HfO₂ with an oxide layer of 75% Ti and 25% W", "family": "dipole layers between amorphous silica and largely crystalline hafnia", "design": {"dopant": "W", "codopant": "Ti", "share": 75}, "added_cations_1e14_per_cm2": {"Ti": 5.44, "W": 1.81}, "method": "Learned potentials made this structure. NEP89 quenched the two films, and PET-MAD relaxed them, and then, with every mass set to 25 u, melted the middle of the stack at 5000 K, held it at 3200 K for 4.5 ps, cooled it to 1400 K in 9 ps and then to 100 K, and relaxed it. r²SCAN at 500 eV (PAW, Γ point, dipole correction) then relaxed it for up to 12 steps, towards 0.12 eV/Å. Atoms tagged 0 stayed where the potentials put them, and those tagged 2 moved as one body. The undoped stacks' and crystalline oxides' values were calculated beforehand in the DFT code, with the same PAW files. A threshold shift is the vacuum step of a blank, which is the same stack with a layer of HfO₂, less this stack's.", "check_against_measurements": "This method missed its check: for six elements, differences between mean shifts were 0.32 V off, where 0.25 was allowed and predicting no change gives 0.44. That supports a large change's direction, and not its size. The other quantities are unchecked. Measured with Ti alone, in other stacks: about +0.25 V for 1 nm of its oxide (Maeng et al., Applied Physics Letters 96, 082905, 2010). No measured shift was compared for W.", "limits": "There is no silicon channel, gate metal or fixed charge, and the layer was put at the interface by hand. The potentials have no explicit long-range electrostatics. PET-MAD's energies favour large dipoles more than r²SCAN's do, so it probably exaggerates differences between layers. The slab's free faces can set its gap. The melt's height is fixed by an assumed volume for each oxide, which the added thickness mostly repeats.", "note": "This is one small glass. Its step scatters from glass to glass by 0.6 to 1.2 V, depending on the layer, so only the mean of many is a prediction. A state's shares are as the DFT code divides it among the atoms, and another division would give other shares.", "zero_of_the_shifts": "The blank only adds HfO₂ to HfO₂, which should shift nothing, yet its vacuum step lies 0.26 ± 0.05 V from that of the stack with no layer, for an unknown cause. So the zero of these shifts is unsure by about that much, and those from the blank were mostly more negative than the measured ones. This layer's mean shift is negative from the blank and positive from the stack with no layer, so the calculation doesn't show which way it moves a threshold.", "threshold_shift_of_all_cells_V": {"mean": -0.244, "standard_error": 0.078, "cells": 125, "mean_from_the_stack_with_no_layer": 0.011}, "r2SCAN": {"vacuum_step_hafnia_less_silica_eV": -1.965, "slab_gap_eV": 2.853, "highest_filled_state_shares": {"O": 0.96, "Si": 0.01, "Hf": 0.01, "Ti": 0.01, "W": 0.01}, "lowest_empty_state_shares": {"O": 0.35, "Si": 0.0, "Hf": 0.03, "Ti": 0.1, "W": 0.52}, "threshold_shift_V": 0.551, "largest_force_left_eV_per_angstrom": 0.107, "dopants": {"Ti": {"effective_coordination_number": 4.46, "oxygen_bond_angstrom": 1.875, "share_of_its_oxygens_on_Si": 0.39, "share_of_its_oxygens_on_Hf": 0.54}, "W": {"effective_coordination_number": 4.66, "oxygen_bond_angstrom": 1.839, "share_of_its_oxygens_on_Si": 0.2, "share_of_its_oxygens_on_Hf": 0.4}}, "Si_O_Si_bridges": 41, "oxygens_on_one_Si": 15, "O_O_bonds": 0}, "structure_from_the_learned_potentials": {"cell_angstrom": [10.5, 10.5, 29.0], "elements": "O O O O O Si Si O Si Si Si O Si Si O O O Si O Si Si O O Si Si Si O O O O O Si O O O O O O O O Si O O O Si O O O O O O O O Si O O O Si Si O Si Si Si O Si O Si O O O O O Hf O O O Hf O Hf O O O O O O O Hf O O O Hf Hf O O O O Hf O O O O O O Hf Hf O Hf O Hf O O Hf O O Hf Hf O O Hf O Hf O Hf O Hf O Hf O O Hf O Hf O O Hf O O O O O O O Hf Hf O O O O Ti O O O O O O O Ti W O O Ti Ti O O O O Ti Ti W O", "tags": "10101100000011110010110100110001001100111010000101011100101101001011011021122222121211221221222121211111111222211122211221121112221212122121121111111111111111111111111111", "positions_angstrom": [[9.367, 7.298, 9.829], [6.463, 9.793, 5.152], [8.31, 6.231, 12.042], [7.145, 3.904, 5.533], [3.396, 6.67, 12.394], [9.32, 0.774, 8.905], [5.062, 9.721, 5.99], [4.737, 3.018, 6.076], [2.286, 0.317, 6.07], [1.471, 7.931, 7.338], [6.609, 5.971, 8.425], [3.157, 4.156, 7.806], [0.019, 5.563, 13.915], [8.535, 6.076, 10.46], [1.204, 8.124, 8.951], [0.954, 5.488, 12.589], [5.326, 6.929, 8.05], [5.747, 4.28, 6.268], [10.204, 7.225, 14.191], [3.699, 2.698, 7.266], [10.485, 8.472, 9.97], [2.352, 5.273, 10.329], [3.79, 0.089, 5.434], [2.48, 5.387, 11.978], [8.681, 3.822, 6.101], [6.807, 9.943, 8.419], [9.886, 9.944, 9.618], [5.939, 10.392, 11.832], [4.597, 8.189, 5.88], [6.177, 4.528, 7.818], [0.676, 4.201, 8.445], [3.906, 2.093, 9.986], [8.748, 3.639, 7.72], [8.982, 10.395, 5.213], [0.75, 5.092, 15.24], [6.974, 5.992, 9.971], [1.889, 9.407, 6.781], [8.011, 6.479, 7.704], [9.772, 2.156, 9.627], [7.675, 0.741, 8.89], [2.151, 4.173, 9.128], [4.516, 2.015, 8.484], [3.253, 4.15, 12.681], [9.978, 0.842, 7.429], [9.97, 1.032, 5.813], [5.452, 10.163, 7.529], [8.366, 7.775, 5.39], [2.415, 2.743, 9.86], [2.732, 6.909, 7.086], [0.334, 8.492, 11.562], [0.962, 0.732, 5.205], [4.858, 2.953, 10.957], [3.711, 0.619, 10.643], [4.403, 0.282, 12.059], [9.45, 2.54, 5.454], [2.49, 1.681, 6.943], [5.692, 7.888, 12.154], [7.912, 9.303, 5.731], [6.587, 8.998, 11.374], [6.536, 9.002, 9.734], [9.066, 6.73, 6.445], [4.776, 7.014, 13.191], [4.341, 6.862, 6.741], [4.889, 5.607, 5.836], [4.438, 7.229, 16.307], [9.337, 5.275, 5.763], [9.74, 3.65, 8.992], [8.12, 8.992, 11.887], [0.046, 7.358, 6.775], [9.114, 4.755, 13.938], [9.235, 4.66, 10.138], [7.828, 9.237, 7.365], [9.722, 9.455, 22.308], [6.597, 0.628, 17.586], [9.638, 0.822, 18.283], [0.334, 0.705, 22.029], [7.053, 7.704, 23.399], [5.902, 2.454, 23.838], [4.462, 2.453, 22.319], [3.094, 9.446, 23.781], [8.226, 6.57, 15.973], [0.65, 5.955, 23.844], [1.818, 2.477, 19.516], [5.902, 5.958, 23.838], [10.277, 4.136, 18.115], [9.507, 2.454, 20.251], [7.054, 4.205, 23.404], [3.092, 5.949, 23.792], [4.265, 9.311, 20.081], [0.335, 4.203, 22.032], [9.719, 2.455, 22.311], [0.184, 9.55, 18.286], [3.057, 0.703, 21.833], [5.582, 4.203, 22.022], [3.093, 2.445, 23.797], [1.954, 5.852, 19.028], [9.72, 5.955, 22.307], [10.278, 1.928, 15.875], [0.65, 2.452, 23.848], [9.262, 6.081, 20.15], [4.426, 3.944, 18.416], [4.274, 2.359, 20.241], [3.136, 6.011, 16.311], [8.75, 4.224, 19.533], [3.099, 7.573, 19.642], [10.127, 9.717, 16.286], [5.551, 9.423, 18.291], [5.584, 7.701, 22.013], [4.465, 5.951, 22.318], [3.06, 7.691, 21.833], [8.341, 2.458, 23.776], [8.178, 7.897, 19.774], [8.8, 8.2, 17.829], [1.712, 9.112, 19.578], [1.802, 7.7, 23.418], [1.8, 4.2, 23.424], [8.31, 4.205, 21.819], [2.226, 3.589, 17.014], [5.997, 1.444, 15.644], [8.31, 0.709, 21.819], [7.051, 0.705, 23.402], [6.43, 7.378, 18.975], [2.813, 0.634, 19.65], [8.341, 9.455, 23.769], [2.999, 4.177, 19.756], [5.437, 5.814, 16.49], [8.227, 0.857, 19.667], [3.057, 4.192, 21.84], [0.651, 9.452, 23.845], [4.467, 9.451, 22.31], [5.87, 2.942, 16.958], [1.802, 0.701, 23.42], [7.738, 1.148, 14.876], [0.338, 7.705, 22.024], [0.656, 2.296, 17.628], [5.902, 9.455, 23.832], [8.342, 5.958, 23.771], [4.588, 10.498, 15.651], [8.312, 7.702, 21.817], [9.554, 9.458, 20.104], [4.146, 5.936, 20.274], [5.58, 0.705, 22.017], [1.251, 5.488, 17.076], [4.167, 4.149, 16.397], [0.473, 7.39, 16.913], [7.079, 2.544, 19.516], [5.703, 5.701, 13.525], [10.106, 0.016, 13.404], [5.475, 2.261, 18.655], [7.012, 9.69, 19.736], [4.32, 0.705, 18.364], [4.406, 7.64, 14.676], [8.548, 8.956, 14.678], [2.115, 1.098, 14.696], [3.483, 9.686, 12.858], [2.101, 8.957, 15.364], [6.915, 6.501, 17.366], [3.068, 10.18, 14.641], [5.908, 8.172, 16.656], [7.507, 5.051, 18.219], [7.464, 5.06, 13.181], [9.61, 8.87, 12.884], [6.805, 3.532, 12.675], [1.619, 0.487, 17.93], [3.825, 7.982, 17.742], [4.87, 3.134, 14.821], [9.455, 0.578, 15.045], [4.882, 3.292, 12.785], [9.433, 7.919, 15.898], [4.518, 1.483, 13.135]]}, "structure_after_r2SCAN": {"cell_angstrom": [10.5, 10.5, 29.0], "elements": "O O O O O Si Si O Si Si Si O Si Si O O O Si O Si Si O O Si Si Si O O O O O Si O O O O O O O O Si O O O Si O O O O O O O O Si O O O Si Si O Si Si Si O Si O Si O O O O O Hf O O O Hf O Hf O O O O O O O Hf O O O Hf Hf O O O O Hf O O O O O O Hf Hf O Hf O Hf O O Hf O O Hf Hf O O Hf O Hf O Hf O Hf O Hf O O Hf O Hf O O Hf O O O O O O O Hf Hf O O O O Ti O O O O O O O Ti W O O Ti Ti O O O O Ti Ti W O", "tags": "10101100000011110010110100110001001100111010000101011100101101001011011021122222121211221221222121211111111222211122211221121112221212122121121111111111111111111111111111", "positions_angstrom": [[9.363, 7.334, 9.824], [6.463, 9.793, 5.152], [8.354, 6.292, 12.038], [7.145, 3.904, 5.533], [3.526, 6.765, 12.323], [9.31, 0.793, 8.897], [5.062, 9.721, 5.99], [4.737, 3.018, 6.076], [2.286, 0.317, 6.07], [1.471, 7.931, 7.338], [6.609, 5.971, 8.425], [3.157, 4.156, 7.806], [0.205, 5.685, 13.836], [8.544, 6.1, 10.449], [1.216, 8.13, 8.94], [1.096, 5.594, 12.494], [5.326, 6.929, 8.05], [5.747, 4.28, 6.268], [10.401, 7.362, 14.073], [3.699, 2.698, 7.266], [10.493, 8.497, 9.933], [2.446, 5.34, 10.263], [3.79, 0.089, 5.434], [2.616, 5.476, 11.901], [8.681, 3.822, 6.101], [6.807, 9.943, 8.419], [9.881, 9.961, 9.602], [6.003, 10.443, 11.864], [4.597, 8.189, 5.88], [6.177, 4.528, 7.818], [0.676, 4.201, 8.445], [3.955, 2.153, 9.992], [8.748, 3.639, 7.72], [8.982, 10.395, 5.213], [0.989, 5.3, 15.161], [6.983, 5.999, 9.97], [1.889, 9.407, 6.781], [8.011, 6.479, 7.704], [9.767, 2.168, 9.632], [7.668, 0.758, 8.871], [2.162, 4.198, 9.119], [4.516, 2.015, 8.484], [3.384, 4.245, 12.625], [9.978, 0.842, 7.429], [9.97, 1.032, 5.813], [5.452, 10.163, 7.529], [8.366, 7.775, 5.39], [2.458, 2.799, 9.901], [2.732, 6.909, 7.086], [0.434, 8.528, 11.5], [0.962, 0.732, 5.205], [4.964, 3.03, 10.902], [3.777, 0.682, 10.657], [4.476, 0.386, 12.069], [9.45, 2.54, 5.454], [2.49, 1.681, 6.943], [5.862, 7.912, 12.114], [7.912, 9.303, 5.731], [6.693, 9.08, 11.377], [6.578, 9.032, 9.749], [9.066, 6.73, 6.445], [4.925, 7.049, 13.111], [4.341, 6.862, 6.741], [4.889, 5.607, 5.836], [4.756, 7.389, 16.201], [9.337, 5.275, 5.763], [9.736, 3.66, 8.993], [8.234, 9.125, 11.879], [0.046, 7.358, 6.775], [9.34, 4.823, 13.861], [9.247, 4.687, 10.134], [7.828, 9.237, 7.365], [10.123, 9.605, 22.134], [7.075, 0.821, 17.554], [10.053, 0.967, 18.076], [0.736, 0.856, 21.854], [7.454, 7.855, 23.225], [6.303, 2.605, 23.664], [4.864, 2.603, 22.144], [3.495, 9.597, 23.606], [8.459, 6.587, 15.711], [1.051, 6.106, 23.67], [2.213, 2.634, 19.376], [6.304, 6.109, 23.664], [10.645, 4.307, 17.976], [9.902, 2.594, 20.06], [7.455, 4.356, 23.23], [3.494, 6.1, 23.618], [4.672, 9.496, 19.931], [0.736, 4.354, 21.857], [10.12, 2.606, 22.137], [0.677, 9.719, 18.056], [3.458, 0.854, 21.659], [5.984, 4.353, 21.848], [3.495, 2.596, 23.623], [2.302, 6.047, 18.924], [10.122, 6.106, 22.133], [10.673, 2.145, 15.721], [1.051, 2.603, 23.674], [9.666, 6.232, 19.997], [4.781, 4.106, 18.277], [4.669, 2.528, 20.087], [3.449, 6.185, 16.217], [9.126, 4.382, 19.388], [3.478, 7.714, 19.509], [10.415, 9.829, 16.115], [5.956, 9.566, 18.195], [5.985, 7.852, 21.839], [4.866, 6.102, 22.144], [3.461, 7.841, 21.658], [8.742, 2.609, 23.602], [8.526, 8.019, 19.619], [8.818, 8.208, 17.554], [2.144, 9.302, 19.421], [2.203, 7.851, 23.243], [2.202, 4.35, 23.25], [8.711, 4.355, 21.645], [2.579, 3.81, 16.908], [6.44, 1.634, 15.612], [8.711, 0.86, 21.645], [7.452, 0.856, 23.227], [6.725, 7.56, 18.886], [3.234, 0.791, 19.483], [8.742, 9.606, 23.595], [3.344, 4.352, 19.594], [5.762, 5.99, 16.376], [8.619, 1.006, 19.434], [3.459, 4.343, 21.666], [1.052, 9.603, 23.671], [4.868, 9.602, 22.136], [6.297, 3.169, 16.866], [2.204, 0.851, 23.245], [8.146, 1.365, 14.788], [0.739, 7.856, 21.849], [1.053, 2.488, 17.481], [6.304, 9.605, 23.657], [8.743, 6.109, 23.597], [5.1, 10.653, 15.538], [8.713, 7.853, 21.642], [9.96, 9.536, 19.826], [4.534, 6.075, 20.108], [5.982, 0.855, 21.842], [1.558, 5.712, 16.969], [4.529, 4.326, 16.281], [0.659, 7.58, 16.901], [7.485, 2.734, 19.394], [5.753, 5.662, 13.414], [10.419, 0.076, 13.342], [5.879, 2.463, 18.546], [7.427, 9.831, 19.621], [4.74, 0.896, 18.19], [4.672, 7.764, 14.571], [8.668, 9.082, 14.635], [2.548, 1.313, 14.959], [3.565, 9.837, 12.948], [2.608, 9.205, 15.709], [7.269, 6.701, 17.242], [3.451, 10.374, 14.76], [6.227, 8.338, 16.521], [7.872, 5.27, 18.129], [7.624, 5.092, 13.216], [9.769, 8.98, 12.816], [7.011, 3.6, 12.599], [2.035, 0.678, 17.781], [4.196, 8.125, 17.652], [5.225, 3.224, 14.754], [9.851, 0.774, 14.958], [5.042, 3.43, 12.715], [9.58, 8.031, 15.768], [4.596, 1.636, 13.075]]}, "run_times": ["melt and quench of 2 cells with the learned potential PET-MAD, 64 runs (170 atoms): 3,708 to 6,446 s each on 4 vCPUs (AMD EPYC).", "r²SCAN relaxation, 128 runs (170 atoms): 111 to 1,023 s each on 16 vCPUs (AMD EPYC, Intel Xeon).", "HSE06 single point, 4 runs (170 atoms): 633 to 946 s each on 16 vCPUs (AMD EPYC, Intel Xeon)."]}